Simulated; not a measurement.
{"material": "amorphous Ti₃₇Hf₃₂Al₃₁ oxide", "nominal_atomic_percent": {"Al": 10.9, "Hf": 11.25, "O": 64.85, "Ti": 13.01}, "how_its_cells_were_made": "The learned potential PET-MAD-S 1.6 cooled 6 melts of about 100 atoms (starting temperature 4000 to 4300 K) at 88 to 95 K/ps, with its pressure corrected to DFT's, to 45% of their starting temperature, and then to 300 K in a few ps. VASP, in r²SCAN+rVV10 without spin, then relaxed each glass's atoms and volume at 0 K. Springs kept the hot anions from pairing. So fast a quench leaves more disorder than a real glass has, and the composition may really crystallise or unmix.", "cell": "Number 3 of 6. One cell's values scatter about the glass's.", "atoms_in_the_cell": {"Al": 10, "Hf": 11, "O": 63, "Ti": 13}, "structure": {"method": "A learned potential's quench, last relaxed in r²SCAN+rVV10 by our DFT code.", "cubic_cell_side_angstrom": 10.383, "positions_angstrom": {"Al": [[9.77, 1.43, 2.16], [0.45, 5.9, 1.43], [6.55, 7.01, 5.04], [8.21, 0.11, 9.92], [0.16, 3.5, 0.22], [3.85, 0.99, 7.83], [0.79, 0.74, 9.11], [8.88, 5.13, 9.09], [1.86, 3.19, 2.75], [5.17, 2.97, 3.15]], "Hf": [[7.48, 4.19, 5.35], [8.43, 4.6, 2.34], [5.99, 9.05, 7.7], [2.35, 8.77, 8.8], [4.87, 9.31, 4.19], [8.53, 2.42, 7.84], [4.95, 9.55, 0.48], [1.86, 8.79, 1.57], [5.98, 3.01, 10.13], [3.09, 1.78, 0.59], [5.43, 5.85, 2.37]], "O": [[1.18, 9.76, 10.22], [4.48, 1.56, 4.17], [8.24, 0.97, 6.27], [1.14, 1.66, 2.15], [8.03, 8.4, 2.17], [4.01, 2.41, 9.03], [7.93, 8.8, 7.46], [2.1, 0.36, 8.01], [8.98, 4.17, 6.68], [7.3, 4.21, 8.86], [1.28, 0.61, 4.68], [3.52, 2.91, 2.12], [2.55, 4.55, 9.61], [1.8, 3.19, 4.48], [1.17, 4.3, 1.61], [9.77, 6.12, 2.8], [4.76, 4.57, 3.71], [0.54, 8.39, 7.91], [3.38, 8.17, 0.12], [8.53, 0.46, 1.27], [3.1, 8.77, 3.28], [6.69, 9.51, 9.78], [7.77, 6.64, 9.18], [6.72, 2.87, 6.71], [10.25, 9.12, 5.43], [9.95, 6.19, 8.12], [0.13, 6.07, 5.42], [8.17, 7.63, 4.79], [6.77, 10.19, 4.51], [9.29, 3.82, 4.19], [0.66, 8.47, 3.19], [6.66, 5.8, 6.37], [7.33, 1.69, 9.38], [6.27, 3.56, 1.7], [3.23, 2.29, 6.69], [5.15, 5.04, 9.93], [1.29, 2.18, 9.99], [1.27, 7.14, 0.67], [2.54, 6.8, 8.38], [9.76, 3.53, 9.01], [8.97, 8.71, 10.07], [9.59, 5.19, 0.39], [0.04, 2.15, 6.39], [3.6, 5.92, 1.51], [5.78, 9.93, 2.33], [5.42, 0.56, 6.92], [7.19, 5.44, 3.78], [4.45, 4.79, 7.47], [7.31, 5.92, 1.31], [5.69, 7.67, 0.92], [5.47, 7.4, 3.65], [9.49, 0.71, 8.77], [9.27, 2.94, 1.44], [5.57, 8.31, 5.89], [6.73, 2.63, 4.16], [9.15, 0.69, 3.65], [2.09, 7.74, 5.91], [4.24, 9.83, 8.78], [1.55, 4.61, 6.93], [5.3, 7.3, 8.45], [3.2, 10.37, 1.28], [3.38, 10.08, 5.46], [5.12, 1.34, 0.5]], "Ti": [[1.15, 6.56, 7.09], [2.86, 1.6, 5.07], [7.45, 7.58, 0.51], [9.18, 7.96, 8.43], [6.52, 1.36, 5.58], [9.87, 0.5, 5.35], [1.82, 9.1, 4.76], [3.03, 3.91, 7.94], [5.98, 5.66, 8.21], [7.61, 9.98, 2.76], [9.81, 7.36, 4.3], [0.18, 3.86, 5.66], [3.53, 6.06, 10.14]]}}, "density": {"method": "The volume that VASP's r²SCAN+rVV10 gave after the learned potential's quench.", "known_error": "It was 4% from the measured density (root mean square) in 45 oxide glasses and dense films.", "g_per_cm3": 5.73}, "thermal_conductivity": {"method": "Calculated by the harmonic theory of Allen and Feldman, in r²SCAN+rVV10 without spin, by our plane-wave PAW DFT code. That relaxed the cell's atoms again at its volume, to 0.003 eV/Å, and found its force constants by perturbation theory, at 500 eV and Γ. They were interpolated to 4×4×4 wavevectors, with the long-ranged forces of the Born charges. A mode's diffusivity sums its couplings to the others by the heat flux, and we gave that sum's delta function a Gaussian's standard deviation of 1.3 meV, which is four spacings of the lower half of the modes. The modes have Bose–Einstein statistics, and the structure is frozen at every temperature. Anharmonicity, the long free paths of sound waves, any electrons' heat and a film's interfaces are left out.", "known_error": "It usually reads low, and it failed its check on films. For about 55 bulk oxide glasses at room temperature, it gave a median 0.8 of the measured value, and 0.65 to 1.1 for eight in ten. About a quarter of those were measured as diffusivities, which we multiplied by our own heat capacities. For 19 oxide and nitride films the median was 0.8 too, but that range was 0.5 to 1.6, and it predicted the changes between one laboratory's films no better than assuming none. In–Zn and In–Ga–Zn oxides read 0.45 to 0.75, and no oxide of Hf or Zr could be checked. Other temperatures are nearly unchecked, and the cold values can be much lower still, as Si₃N₄'s was at 100 K.", "at_300_k_w_per_m_k": 0.981, "along_x_y_and_z_at_300_k_w_per_m_k": [0.949, 1.04, 0.957], "by_temperature_w_per_m_k": {"100 K": 0.411, "150 K": 0.613, "200 K": 0.773, "250 K": 0.893, "300 K": 0.981, "400 K": 1.1, "500 K": 1.16, "600 K": 1.2}}, "dielectric_response": {"method": "Perturbation theory in r²SCAN+rVV10 by our DFT code, on a shifted 2×2×2 mesh, with the ions' part from the harmonic modes at Γ. One soft mode can dominate that part in a cell.", "known_error": "These weren't themselves checked against measurements. In 356 oxide cells both constants were a median 2% above those of a method in VASP, whose static constant erred by about 25% against measured oxides. That one was 1.6 to 1.8 times too high for five of nine films with much La or Zr, and only 0.4 to 0.6 of the four highest measured constants, those of Nb₂O₅, SrTa₂O₆, LaLuO₃ and a bismuth borate.", "electronic_dielectric_constant": 4.37, "static_dielectric_constant": 20.0, "mean_born_charges_e": {"Al": 3.04, "Hf": 4.95, "O": -2.34, "Ti": 4.81}}, "run_times": ["r²SCAN+rVV10 relaxation, perturbation theory with a field and Allen–Feldman sums in our DFT code (97 atoms): 521 s on 16 vCPUs (AMD EPYC)."]}